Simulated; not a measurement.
{"formula": "C12H20N4O12P4", "space_group": "P-1", "property": "band gap", "method": {"name": "HSE06, without phonons or spin–orbit coupling, but for the values that name the coupling", "program": "dft", "known_error": "In our tests on crystals of molecules or rare-gas atoms, HSE06's gap was 2 to 4.6 eV narrower than our G₀W₀'s and 3.8 narrower than one measured band gap, though 0.3 above one edge of absorption."}, "notes": ["Coordinates of k are in the reciprocal axes of the conventional cell."], "structure": {"cell": {"a": 7.765, "b": 8.232, "c": 9.36, "alpha": 114.59, "beta": 98.25, "gamma": 107.89}, "sites": [["C", "2i", 0.0025, 0.2883, 0.4639], ["C", "2i", 0.0904, 0.8257, 0.3554], ["C", "2i", 0.0949, 0.2075, 0.7153], ["C", "2i", 0.1454, 0.1673, 0.8544], ["C", "2i", 0.1899, 0.3255, 0.5298], ["C", "2i", 0.2358, 0.2833, 0.6555], ["H", "2i", 0.0452, 0.6868, 0.6368], ["H", "2i", 0.0225, 0.0593, 0.8553], ["H", "2i", 0.1035, 0.3722, 0.0561], ["H", "2i", 0.2112, 0.8877, 0.3207], ["H", "2i", 0.2593, 0.1162, 0.8443], ["H", "2i", 0.2989, 0.3354, 0.1079], ["H", "2i", 0.2768, 0.8192, 0.5322], ["H", "2i", 0.2972, 0.3825, 0.481], ["H", "2i", 0.3013, 0.4713, 0.0125], ["H", "2i", 0.3818, 0.3081, 0.7068], ["P", "2i", 0.2844, 0.7609, 0.953], ["P", "2i", 0.4616, 0.1578, 0.2416], ["O", "2i", 0.08, 0.6263, 0.8661], ["O", "2i", 0.2879, 0.9631, 0.0915], ["O", "2i", 0.3602, 0.8341, 0.8288], ["O", "2i", 0.4094, 0.3238, 0.2643], ["O", "2i", 0.4195, 0.6993, 0.0242], ["O", "2i", 0.4921, 0.8755, 0.6154], ["N", "2i", 0.1314, 0.7863, 0.4779], ["N", "2i", 0.2174, 0.3491, 0.0172]], "relaxed_in": "r²SCAN+rVV10", "starting_structure": "a measured one from the Crystallography Open Database"}, "values": {"band_gap_eV": 4.93, "gap_type": "indirect", "valence_top_at": "zone-boundary point k = (0.5, −0.5, 0)", "conduction_bottom_at": "zone-boundary point k = (0, 0, 0.5)", "least_direct_gap_eV": 5.06, "least_direct_gap_at": "zone-boundary point k = (0, 0, 0.5)", "band_gap_with_spin_orbit_eV": 4.93}, "ground_state": {"method": "r²SCAN+rVV10", "program": "dft", "energy_above_hull_meV_per_atom": 126, "band_gap_eV": 3.78, "magnetic_order": "none"}, "notes_on_the_results": {"notes": ["Spin–orbit coupling doesn't change the gap in r²SCAN on this structure, and so is taken not to change HSE06's."]}, "run_times": {"this_property": ["HSE06 single point with band energies (52 atoms, 12 k-points, bands at 7 k-points): 34 s on 16 vCPUs (Intel Xeon).", "r²SCAN single point, 2 runs (52 atoms): 6 s (3×3×3 k-mesh) and 18 s (80 k-points) on 16 vCPUs (AMD EPYC).", "r²SCAN single point with band energies, 2 runs (52 atoms, 3×3×3 k-mesh): 24 s (bands at 61 k-points) and 25 s (bands at 106 k-points) on 16 vCPUs.", "r²SCAN+SOC single point with band energies (52 atoms, 3×3×3 k-mesh, with a search for the band edges over many further k-points): 23 s on 16 vCPUs (AMD EPYC).", "Together these used 35 vCPU-minutes.", "Of these, the runs added for a study of the band edges with spin–orbit coupling (methods run: r²SCAN, r²SCAN+SOC) used 26 vCPU-minutes.", "A calculation may also rest on runs that weren't added for it."]}}